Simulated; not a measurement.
{"formula": "KTlCu2Br4", "space_group": "I222", "property": "relaxed structure and formation energy", "method": {"name": "r²SCAN+rVV10", "program": "our DFT code"}, "notes": ["A learned potential took the relaxation's first steps, and DFT finished it. No distortion of lower symmetry was looked for, except any that an order of spins or orbitals brings, so the crystal may be unstable against one.", "The values with spin–orbit coupling rest on a further run, with no atom moved. All the others leave it out. In our tests on six compounds, our DFT code and VASP differed by 0.01 eV per atom on average in the coupling's effect on the formation energy.", "The hull is built from a list of measured and predicted phases of these elements, in the same method. Most of those were relaxed by a learned potential and then loosely by DFT, which in a few left the potential's cell as it was.", "In our tests the cohesive energies of 22 transition metals missed by 0.4 eV per atom on average, and a compound carries its elements' errors in proportion.", "Without spin–orbit coupling, which lowers free atoms of Tl, Pb, Bi and Po, the cohesive energy is too high.", "The formation energy is relative to bcc K, hcp Tl, fcc Cu and solid Br₂.", "Our list of phases has no other structure of this formula, so none was compared.", "r²SCAN binds monovalent Cu in halides too weakly against divalent Cu and the metal, by 0.3 to 0.5 eV for each Cu atom in our tests against measurement. So it makes the real CuCl, CuBr and CuI unstable, and halides with less Cu too stable.", "r²SCAN+rVV10 puts Cu's and Ag's filled d levels too high, so such a compound's gap is typically 1 to 2 eV too narrow, and can close.", "With spin–orbit coupling a gap in r²SCAN+rVV10 is usually too narrow, so it needn't be nearer the real one than the gap without."], "values": {"formation_energy_eV_per_atom": -0.861, "energy_above_hull_meV_per_atom": 53, "cohesive_energy_eV_per_atom": 3.04, "band_gap_eV": 2.51, "gap_is_direct": false, "least_direct_gap_eV": 2.88, "density_g_per_cm3": 4.94, "volume_Å3_per_atom": 29.0, "magnetic_order": "none", "formation_energy_with_spin_orbit_eV_per_atom": -0.837, "band_gap_with_spin_orbit_eV": 2.19, "least_direct_gap_with_spin_orbit_eV": 2.19, "dimensions_of_bonding": 3, "is_polar": false, "nearest_neighbours_Å": {"Cu–Br": 2.26, "K–Br": 3.26, "Tl–Br": 3.3}, "neighbours": {"K": "8 Br (4 at 3.26 and 4 at 3.53 Å) and 2 Tl at 3.86 Å", "Tl": "8 Br (4 at 3.30 and 4 at 3.50 Å) and 2 K at 3.86 Å", "Cu": "2 Br at 2.26 Å (159° apart) and 1 Cu at 2.60 Å [2 more Br at 3.37 Å]", "Br": "1 Cu at 2.26 Å, 2 K at 3.26 and 3.53 Å and 2 Tl at 3.30 and 3.50 Å"}, "lowest_mixture_of_other_formulas": [{"formula": "Tl2CuBr3", "space_group": "Pnnm", "share_of_atoms": 0.375, "formation_energy_eV_per_atom": -0.763, "structure_is_by_analogy": true}, {"formula": "Cu3Br4", "space_group": "P-43m", "share_of_atoms": 0.328, "formation_energy_eV_per_atom": -0.405, "structure_is_from": "OQMD"}, {"formula": "KBr", "space_group": "Fm-3m", "share_of_atoms": 0.25, "formation_energy_eV_per_atom": -1.979, "structure_is_from": "the Materials Project"}, {"formula": "Cu", "share_of_atoms": 0.047}], "energy_above_that_mixture_meV_per_atom": 53}, "structure": {"cell": {"a": 7.757, "b": 7.747, "c": 7.721}, "sites": [["K", "2a", 0, 0, 0], ["Tl", "2c", 0, 0, 0.5], ["Cu", "4j", 0, 0.5, 0.3314], ["Br", "8k", 0.2046, 0.2996, 0.723]], "relaxed_in": "r²SCAN+rVV10", "before_relaxation": {"source": "a calculated one from the Alexandria database", "space_group": "I222", "cell": {"a": 7.947, "b": 7.953, "c": 8.337}, "sites": [["K", "2a", 0, 0, 0], ["Tl", "2c", 0, 0, 0.5], ["Cu", "4j", 0, 0.5, 0.3367], ["Br", "8k", 0.2015, 0.3017, 0.7056]]}}, "notes_on_the_results": {"notes": ["Through its 8 Br, Tl shares corners with 8 Tl. That count leaves out K and Cu.", "No moments survive from a start with parallel spins.", "The band gap is indirect, from the zone-boundary point k = (1, 0, 0) to a point near k = (0.11, 0, 0). The least direct gap lies at the zone-boundary point k = (1, 0, 0). Here k is in the reciprocal axes of the conventional cell."], "on_the_method": {"known_error": "On compounds with a large volume per atom in our tests, it missed measured formation enthalpies by 0.06 eV per atom and volumes by 1.7% on average. Its competing phases and elements may have used any of our builds. Put on one zero, their energies agreed within 0.13 meV per atom in nine of ten, but about one magnetic run in fifty ended in another state."}}, "run_times": {"relaxation_and_ground_state": ["The learned potential PET-MAD, first guess at the structure, which DFT may not use (8 atoms): 12 s on 4 vCPUs (Intel Xeon).", "Our DFT code, r²SCAN+rVV10 single point, 3 runs (8 atoms): from 9 s (3×3×3 k-mesh) to 22 s (192 k-points) on 4 vCPUs (Intel Xeon), summing to 53 s.", "Our DFT code, r²SCAN+rVV10 relaxation (8 atoms, 32 k-points, 7 steps): 28 s on 4 vCPUs (Intel Xeon).", "Our DFT code, r²SCAN+rVV10 single point with band energies, 2 runs (8 atoms, 45 k-points): 15 s (bands at 19 k-points) and 18 s (bands at 51 k-points) on 4 vCPUs (Intel Xeon).", "Our DFT code, r²SCAN+rVV10+SOC single point with band energies, 2 runs (8 atoms, 3×3×3 k-mesh): 5 s (with a search for the band edges over many further k-points) and 15 s (bands at 12 k-points) on 16 vCPUs.", "Together these used 14 vCPU-minutes."]}}